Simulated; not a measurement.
{"formula": "ScAuSi", "space_group": "P-62m", "property": "electric field gradients and quadrupole couplings", "method": {"name": "r²SCAN", "program": "dft", "known_error": "These runs use's own PAW data, which differ from the ground state's."}, "notes": ["The gradients are for atoms at rest. Vzz is the tensor's principal value of largest size. A coupling is the size of eQVzz/h, for the isotope's tabulated quadrupole moment Q (Stone, IAEA, INDC(NDS)-0833, 2021). A site's number counts its element's sites in the structure's order.", "Spin–orbit coupling is left out, which can move the gradients at and beside Au. In our tests it moved some heavy elements' by next to nothing, and Bi's in Bi₂Se₃ by over half."], "caution": "Some of these results are doubtful; see the notes after them.", "structure": {"cell": {"a": 6.732, "c": 3.981}, "sites": [["Sc", "3f", 0.4147, 0, 0], ["Au", "3g", 0.7361, 0, 0.5], ["Si", "1a", 0, 0, 0], ["Si", "2d", "1/3", "2/3", 0.5]], "relaxed_in": "r²SCAN", "starting_structure": "a calculated one from the Open Quantum Materials Database"}, "values": {"sites": {"Sc": {"Vzz_1e21_V_per_m2": -0.46, "asymmetry": 0.3, "isotope": "45Sc", "quadrupole_coupling_size_MHz": 2.44, "highest_NQR_line_MHz": 0.517}, "Au": {"Vzz_1e21_V_per_m2": -9.85, "asymmetry": 0.89, "Vzz_axis": "at right angles to c", "isotope": "197Au", "quadrupole_coupling_size_MHz": 130, "highest_NQR_line_MHz": 73.2}, "Si1": {"Vzz_1e21_V_per_m2": 2.12, "asymmetry": 0.0}, "Si2": {"Vzz_1e21_V_per_m2": -3.07, "asymmetry": 0.0}}}, "ground_state": {"method": "r²SCAN", "program": "dft", "energy_above_hull_meV_per_atom": 9, "magnetic_order": "none"}, "notes_on_the_results": {"notes": ["By Löwdin's projections in the DFT code, Au's d orbitals hold 9.56 electrons, and dxy + dx²−y² − (dxz + dyz)/2 − dz² is 0.00, with z along the axis of Vzz. These counts move charge from anions to cations, so they compare only between sites with like neighbours, and to about 0.03 electron. A positive imbalance makes Vzz more positive, but uneven p orbitals, which aren't counted, often outweigh it.", "The gradient at Au is less sure than the known error says. Those of linear gold(I) were 11 to 38% too small, and those of square-planar gold(III) up to 1.9 mm/s off, most of all where the measured one is near zero.", "At Sc, Si1 and Si2, a coarser mesh of k-points may change the gradient by up to a quarter, or by 0.04 × 10²¹ V/m² where it is small.", "Where the asymmetry is near 1, Vzz's sign and axis say little.", "The remaining notes are on the crystal's structure and ground state.", "The crystal lies 9 meV per atom above another structure of this formula, a measured one (COD 1510292) in space group P-6m2."]}, "run_times": {"this_property": ["r²SCAN single point with electric field gradients (9 atoms, 3,024 k-points): 71 s on 4 vCPUs (Intel Xeon).", "r²SCAN single point with electric field gradients on a coarser k-mesh as a check (9 atoms, 1,600 k-points): 43 s on 4 vCPUs (Intel Xeon).", "r²SCAN single point (9 atoms, 832 k-points): 35 s on 4 vCPUs (Intel Xeon).", "Together these used 9.9 vCPU-minutes."]}}